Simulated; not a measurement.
{"property": "core-level binding energies and their shifts (XPS)", "surface": "bare NiSi(010), in the setting Pnma, whose b is the shortest axis", "species": "H2O2 (hydrogen peroxide), after a reaction on the surface. It is split into 2 × OH (bonded to the surface's Si). Within the adsorbate 1 O–O bond opened.", "structure_from": "r²SCAN+rVV10 in our DFT code relaxed it, after a search with a learned potential. That search was for the whole adsorbate and met this product on the way, so other products may lie lower, and the barrier to it wasn't calculated. In that functional it lies at -6.76 eV from the clean slab and the free adsorbate.", "series": ["Core levels of the products of the adsorption of oxidants on bare NiSi(010), in the setting Pnma, whose b is the shortest axis, changing the oxidant", "Core levels of the products of the adsorption of H2O2 on bare silicides and aluminides, changing the compound"], "slab": "The slab was cut from the bulk crystal, with 5 atomic layers. The lowest 2 are held at the bulk's places. Here its cell has 40 Ni, 40 Si, 2 O and 2 H in all, on 1.13 nm², which makes 0.89 of the added species per nm². This five-layer slab takes a (1×2) distortion of up to 0.5 Å, which is calculated and not a measured one, and an adsorbate can change it. The clean face is metastable, as a rearranged form of a slab of 80 atoms lies about 0.1 eV lower in r²SCAN+rVV10.", "definition": "A binding energy is the energy that takes one electron out of that atom's core shell, with the other electrons relaxed and the nuclei held, as in the main line of an X-ray photoelectron spectrum (XPS). It counts from the Fermi level. For a shift from a gas, the clean face's work function is added. A shift is this line less the other, so that a positive one is a higher binding energy. Its initial-state part is the change in the depth of the shell's Kohn–Sham level without a hole, and its final-state part is the rest, which is negative where the hole is better screened. Satellites, multiplets and vibrations are left out.", "method": "Plane-wave PAW DFT in VASP 6.6.1, in r²SCAN, RPBE and PBEsol, all on that one structure, with a cutoff of 450 eV, real-space projectors, Gaussian smearing of 0.15 eV, a shifted 3×3 mesh, and the Coulomb kernel cut off across the vacuum. The PAW files are Ni, Si_GW, O and H. Each energy is the difference of two self-consistent total energies, with and without the hole (ΔSCF). The hole is spherical and has no spin, and the rest of the core is frozen. The runs have no spin. The electron goes to the Fermi level. Our own classical correction, for a charge and its mirror image with the calculated dipole, takes out the repulsion of the hole's periodic images. Charges are Bader's, from critic2, and count the hole's own. They're only a rough guide to a shift, since a hole makes its atom's basin swell, and the border between two atoms of one element moves easily. So a species' gain of Bader electrons overstates what the hole draws from the slab, most of all where its atom is bonded to the surface. A bond here is a distance within about 0.4 Å of the sum of two covalent radii.", "scale": "The calculation gives only differences, so each functional is made to match one measured line of each element, which no shift depends on: O 1s at 539.9 eV in H2O gas (as given by Ozaki et al., 2016); Si 2p3/2 at 107.1 eV in SiH4 gas (our estimate from the 107.3 eV that Ozaki et al., 2016 give for Si 2p, which we take for the doublet's centre); Ni 2p3/2 at 852.8 eV from the Fermi level in NiAl (as given by Hsu et al., 1988).", "known_errors": "Our lab check was on faces of metals, clean and with atoms or small molecules. r²SCAN missed 19 measured shifts of the substrate's own top atoms by 0.07 eV on average, or 20% of their mean size (RPBE by 0.06 eV and PBEsol by 0.06 eV), and by 0.1 at most, and had the right sign in 15 of the 15 of 0.2 eV or more. It missed 34 binding energies by 0.20 eV on average, or 0.05% (RPBE by 0.26 eV and PBEsol by 0.27 eV), and by 0.7 at most. In a change of those from one species or surface to another it missed by 0.29 eV, or 23% of the changes' mean size. That met our own marks. It had no case like this one, with such a species on this sort of substrate, so these values' errors may be larger. The scale of Ni is set in a metallic crystal, and carries over to other materials less well. On such scales r²SCAN's binding energies of gases were off from measurements by -0.1 to +0.1 eV for Sn, -1.2 to -0.3 eV for Ti, -1.1 to -0.3 eV for Cr, +0.3 to +0.4 eV for Fe and +0.2 to +0.9 eV for Co (at most 0.3%), and no other element was tested. A distance between such a line and another element's has that error too, and shifts between like compounds should be surer. On the molecules by which we chose the PAW files, r²SCAN's shifts differed on average from those of all-electron PySCF, whose whole core relaxes, by 0.03 eV for O (2%; 8 molecules; 0.05 eV in the final-state part alone), 0.18 eV for Si (7%; 6 molecules; 0.11 eV in the final-state part alone) and 0.08 eV for Ni (8%; 3 molecules; 0.23 eV in the final-state part alone). In tests on Al, Cu or Ru, a line moved by 0.02 eV on average and 0.07 at most with the holes twice as far apart, at the same coverage (6 holes, in PBEsol); by 0.01 eV on average and 0.02 at most with a finer k-mesh (6 holes, in PBEsol); by 0.04 eV on average and 0.14 at most with a cutoff of 600 eV and exact projectors (6 holes, in r²SCAN). At the top of a tall species the holes' distance moved one by 0.11 eV. No thicker slab of a metal was tested. No shift of a surface species from a free molecule was checked against measurements, and such a one also has the error of the face's vacuum level. The lines are for this coverage, and include the field of the species in the other cells. In three PBEsol tests outside metals, a quarter of the coverage moved a line by 0.14 to 0.37 eV, or 14 to 27% of the species' change to the vacuum level. A line also depends on its structure: bonds 0.02 Å shorter moved one molecule's Hf 4f by 0.22 eV.", "substrate": {"about": "Its own lines are of a hole in a supercell of 96 atoms of the bulk crystal, at the slab's calculated lattice. The scales' crystals have lattices of their own, so even a pure metal's line can differ a little from the one that sets its scale.", "binding_energy_eV": {"Ni 2p3/2": {"r²SCAN": 853.74, "RPBE": 853.68, "PBEsol": 853.66}, "Si 2p3/2": {"r²SCAN": 99.57, "RPBE": 99.68, "PBEsol": 99.77}}, "clean_face's_work_function_eV": {"r²SCAN": 4.72, "RPBE": 4.54, "PBEsol": 4.73}, "work_function_with_the_species_in_r²SCAN_eV": 4.63}, "lines": [{"line": "O 1s", "atom": "O1", "which_is": "O in OH, bonded to H, and to Si of the surface", "atoms_like_it_with_itself": 1, "bond_lengths_ang": {"H": [0.97], "surface Si": [1.64]}, "hydrogen_bonds": ["donated to O, 1.87 Å from the H"], "height_over_the_clean_face's_outermost_heavy_atom_ang": 1.7, "binding_energy_eV": {"r²SCAN": 531.17, "RPBE": 531.15, "PBEsol": 531.21}, "shifts": [{"from": "free H2O2's O bonded to H and O", "eV": {"r²SCAN": -4.98, "RPBE": -5.16, "PBEsol": -5.03}, "initial-state_part_in_r²SCAN_eV": -1.48, "final-state_part_in_r²SCAN_eV": -3.5}], "in_r²SCAN": {"bader_charge_without_and_with_the_hole_e": [-1.48, null], "species'_gain_of_bader_electrons_with_the_hole": 0.31, "correction_for_the_hole's_images_already_included_eV": -0.02}}, {"line": "O 1s", "atom": "O2", "which_is": "O in OH, bonded to H, and to Si of the surface", "atoms_like_it_with_itself": 1, "bond_lengths_ang": {"H": [0.96], "surface Si": [1.68]}, "hydrogen_bonds": ["accepted from O, 1.87 Å from the H"], "height_over_the_clean_face's_outermost_heavy_atom_ang": 1.6, "binding_energy_eV": {"r²SCAN": 532.04, "RPBE": 531.98, "PBEsol": 532.08}, "shifts": [{"from": "free H2O2's O bonded to H and O", "eV": {"r²SCAN": -4.12, "RPBE": -4.32, "PBEsol": -4.16}, "initial-state_part_in_r²SCAN_eV": -0.66, "final-state_part_in_r²SCAN_eV": -3.46}], "in_r²SCAN": {"bader_charge_without_and_with_the_hole_e": [-1.44, -0.98], "species'_gain_of_bader_electrons_with_the_hole": 0.32, "correction_for_the_hole's_images_already_included_eV": -0.02}}, {"line": "Si 2p3/2", "atom": "Si3", "which_is": "surface Si bonded to 4 Ni and Si, and to O of the species", "atoms_like_it_with_itself": 2, "bond_lengths_ang": {"Ni": [2.27, 2.4, 2.45, 2.46], "Si": [2.51], "species O": [1.64]}, "height_over_the_clean_face's_outermost_heavy_atom_ang": 0.2, "binding_energy_eV": {"r²SCAN": 99.78, "RPBE": 99.84, "PBEsol": 99.93}, "shifts": [{"from": "the substrate's own line", "eV": {"r²SCAN": 0.21, "RPBE": 0.16, "PBEsol": 0.17}, "initial-state_part_in_r²SCAN_eV": -0.08, "final-state_part_in_r²SCAN_eV": 0.29}], "in_r²SCAN": {"bader_charge_without_and_with_the_hole_e": [1.13, 0.47], "range_of_the_like_atoms'_initial-state_shifts_from_this_one_eV": [0.0, 0.14], "correction_for_the_hole's_images_already_included_eV": 0.0}}], "agreement_of_the_functionals": {"shifts_whose_sign_they_agree_on": 3, "shifts_whose_sign_they_disagree_on": 0, "their_mean_span": "0.14 eV, or 5% of the shifts' mean size"}, "clean_face's_top_atoms'_binding_energies_in_r²SCAN_eV": ["Si bonded to 4 Ni and Si, 0.0 Å deep: 98.99", "Si bonded to 5 Ni, 0.0 Å deep: 99.49", "Si bonded to 6 Ni and Si, 1.7 Å deep: 99.35"], "structure": {"about": "In Å, with z along the outward normal. The atoms with lines are numbered, and the rest of the species and the slab's nearest atoms follow.", "cell_ang": [[10.179, 0.0, 0.0], [0.0, 11.095, 0.0], [0.0, 0.0, 19.0]], "atoms": ["O1 0.00 0.00 0.00", "O2 2.42 -1.44 -0.08", "Si3 -0.31 0.52 -1.52", "H 0.84 -0.46 0.17", "H 2.70 -2.06 0.61", "Si 2.22 -2.11 -1.60", "Ni -2.00 2.03 -1.74", "Ni -1.88 -0.48 -3.03", "Ni 0.67 -1.08 -3.09", "Ni 0.55 2.81 -1.83", "Si 1.53 1.12 -3.11", "Si -1.02 3.01 -3.42", "Ni 3.18 -0.47 -3.13", "Ni 0.53 -3.60 -1.75", "Ni 3.10 -4.34 -1.84", "Si -0.28 0.04 -4.89", "Si 4.76 0.63 -1.75"]}, "run_times": ["the ground state of a slab in VASP, in PBEsol and then RPBE and then r²SCAN (84 atoms): 1,156 s on 16 vCPUs (AMD EPYC).", "a core hole of a slab in VASP, in PBEsol and then RPBE and then r²SCAN, 3 runs (84 atoms): 852 to 1,759 s each on 16 vCPUs (AMD EPYC)."]}